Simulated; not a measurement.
{"formula": "C12H14ClN3", "space_group": "P-1", "property": "spin–orbit splittings at the band edges", "method": {"name": "r²SCAN with spin–orbit coupling", "program": "dft", "known_error": "In our tests on 11 semiconductors with no atom heavier than tellurium, r²SCAN's split-off energies were typically 5% under the measured ones (in Carrier and Wei, arXiv:cond-mat/0403409), while its gaps are usually too narrow, and its spin splittings have had only one test against measurement (Sakano et al., arXiv:1205.3005)."}, "notes": ["The bands, and so the gap, were made self-consistent with spin–orbit coupling, with no atom moved.", "The crystal has an inversion, which with time reversal keeps every level twofold, so no band's spins are split.", "Coordinates of k are in the reciprocal axes of the conventional cell."], "caution": "The crystal's structure or ground state is in some doubt; see the notes after the results.", "structure": {"cell": {"a": 6.193, "b": 8.099, "c": 11.578, "alpha": 76.26, "beta": 79.25, "gamma": 88.85}, "sites": [["C", "2i", 0.0168, 0.4884, 0.2674], ["C", "2i", 0.0841, 0.4878, 0.1447], ["C", "2i", 0.1162, 0.9677, 0.1222], ["C", "2i", 0.1465, 0.8975, 0.3393], ["C", "2i", 0.1487, 0.4089, 0.3496], ["C", "2i", 0.2732, 0.4068, 0.1058], ["C", "2i", 0.3235, 0.8835, 0.4161], ["C", "2i", 0.341, 0.3312, 0.3109], ["C", "2i", 0.3999, 0.3283, 0.1898], ["C", "2i", 0.4232, 0.8085, 0.1901], ["C", "2i", 0.4591, 0.2743, 0.7236], ["C", "2i", 0.4703, 0.7318, 0.406], ["H", "2i", 0.0145, 0.4477, 0.9193], ["H", "2i", 0.0428, 0.0993, 0.8599], ["H", "2i", 0.0238, 0.7932, 0.3756], ["H", "2i", 0.0611, 1.0176, 0.3363], ["H", "2i", 0.0889, 0.102, 0.1209], ["H", "2i", 0.1019, 0.4132, 0.444], ["H", "2i", 0.2074, 0.9571, 0.0344], ["H", "2i", 0.244, 0.8742, 0.5101], ["H", "2i", 0.323, 0.4057, 0.0111], ["H", "2i", 0.3866, 0.6126, 0.4597], ["H", "2i", 0.3816, 0.2582, 0.5572], ["H", "2i", 0.4246, 1.0002, 0.3858], ["H", "2i", 0.4483, 0.2769, 0.373], ["H", "2i", 0.4787, 0.8041, 0.0963], ["N", "2i", 0.1709, 0.4334, 0.6852], ["N", "2i", 0.2414, 0.8936, 0.2146], ["N", "2i", 0.28, 0.3549, 0.7658], ["Cl", "2i", 0.3598, 0.7726, 0.8567]], "relaxed_in": "r²SCAN+rVV10", "starting_structure": "a measured one from the Crystallography Open Database"}, "values": {"r²SCAN_gap_without_the_coupling_eV": 1.88, "r²SCAN_gap_with_the_coupling_eV": 1.88, "valence_top_at": "Γ", "conduction_bottom_at": "zone-boundary point k = (0, 0, 0.5)", "valence_spin_splitting_meV": 0, "valence_spin_splitting_coefficient_α_eV_Å": 0, "conduction_spin_splitting_meV": 0, "conduction_spin_splitting_coefficient_α_eV_Å": 0}, "ground_state": {"method": "r²SCAN+rVV10", "program": "dft", "energy_above_hull_meV_per_atom": 255, "magnetic_order": "none"}, "notes_on_the_results": {"notes": ["Without the coupling, neither edge is a threefold level that lies clear of the other bands, so no split-off energy is given.", "The remaining notes are on the crystal's structure and ground state.", "Its volume ends 8% smaller than in the measured structure from which it began. The calculation leaves out thermal and zero-point expansion.", "In our tests on crystals of molecules, so narrow a gap in r²SCAN+rVV10 was typically 25 to 40% narrower than HSE06's, which may itself be too narrow."]}, "run_times": {"this_property": ["r²SCAN single point, 2 runs (60 atoms): 8 s (20 k-points) and 19 s (72 k-points) on 16 vCPUs (AMD EPYC).", "r²SCAN single point with band energies, 2 runs (60 atoms, 20 k-points): 15 s (bands at 29 k-points) and 30 s (bands at 81 k-points) on 16 vCPUs (AMD EPYC).", "r²SCAN+SOC single point with band energies (60 atoms, 20 k-points, with a search for the band edges over many further k-points): 29 s on 16 vCPUs (AMD EPYC).", "Together these used 27 vCPU-minutes."]}}